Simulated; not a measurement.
{"fragment": "CH3C(CH3)O", "formula": "C3H6O", "face": "Cu(111)", "about": "Part of a network of reactions for the thermal atomic layer deposition of Cu on itself. The slab was cut from the crystal at rev-vdW-DF2's lattice (a = 3.608 Å), and is 6.2 Å thick, with its lowest 50% of atoms held. In rev-vdW-DF2's tests of this slab with Cl, CO and an adatom, a finer k-mesh than the energies' moved an energy of adsorption by up to 0.02 eV (1.4%), a wider cell (where the site was the same) by 0.03 eV (2.2%), and more held layers by 0.04 eV (3.0%), where the percentages are of those energies' mean size.", "method": "Plane-wave PAW DFT. rev-vdW-DF2 made the structures and vibrations, from starts that learned potentials proposed, and r²SCAN+rVV10, optB88-vdW and RPBE are single points on those structures. optB88-vdW is close kin to rev-vdW-DF2, so their agreement shows little, and RPBE has no dispersion, so it binds large fragments too weakly. A star marks what is adsorbed. Each fragment is alone in its cell on a clean face, where a film that grows is crowded and rough. Energies are electronic, with no zero-point energy unless they say so. The slab is Cu64, with its lowest 32 atoms held, in a cell of 0.90 nm² by 25 Å, with a dipole correction. Its k-mesh is 2×2 shifted for structures and 4×4 shifted for energies, which are extrapolated from a Gaussian smearing of 0.2 eV. Each energy had a search for lower electronic states. rev-vdW-DF2's also tested for a magnet, and the other methods have spin only where it found one. Free molecules and solids were relaxed in rev-vdW-DF2 too, in cells and meshes of their own, and each method has one cutoff for them and the slab. Atoms count as bonded within 1.22 times the sum of their covalent radii plus 0.1 Å, and hollows of different stacking aren't told apart. Wavenumbers are with the slab held still, so by the reduced mass the stretch of a bond to one of its atoms is too low, by up to about half where that atom is much the lighter.", "search": "The learned potential PET-MAD relaxed 112 starts, which were made by docking it at random sites. It then tried 64 changes to the lowest. Another learned potential relaxed 144 more starts. DFT relaxed 5 of the proposed structures.", "known_errors": ["Against 9 binding energies of H, O and small molecules on Ru, Rh and Ir, derived from measurements, the mean absolute error was 0.33 eV (29% of the mean size) in rev-vdW-DF2, 0.49 (43%) in r²SCAN+rVV10, 0.33 (29%) in optB88-vdW and 0.29 (25%) in RPBE. In rev-vdW-DF2, all of them were too strong. RPBE's error is mostly that of NH₃ and two alkanes, which it binds too weakly or not at all. In rev-vdW-DF2, 7 differences between them of over 0.2 eV (0.61 on average) were 25% off, and 100% had the right sign. So rev-vdW-DF2 missed our pass mark (0.2 eV and 25%, with differences under 50% off and 85% right in sign). Trends between faces are barely tested. No measured case had a halogen, a precursor or a large ligand, or was on Mo or a compound.", "A random 75 early fragments were searched again, about three times as hard and from another seed. In rev-vdW-DF2 that found a state over 0.1 eV lower (3% of a mean formation energy) in 6 of them, by at most 0.8 eV. The larger ones among them had had about 50 to 65 starts on PET-MAD, where later ones have 112."], "adsorption_energy_eV": {"reaction": "CH3C(CH3)O(g) → CH3C(CH3)O*", "rev-vdW-DF2": -0.45, "r²SCAN+rVV10": -0.64, "optB88-vdW": -0.52, "RPBE": 0.22, "range": "0.86 eV, 188% of their mean size (0.19 eV without RPBE)", "signs": "differ, but only by RPBE's"}, "formation_energy_eV": {"reaction": "3 CH4(g) + H2O(g) → CH3C(CH3)O* + 4 H2(g)", "rev-vdW-DF2": 2.42, "r²SCAN+rVV10": 2.59, "optB88-vdW": 2.3, "RPBE": 3.4, "range": "1.10 eV, 41% of their mean size (0.29 eV without RPBE)", "signs": "agree"}, "desorption": {"about": "Whole, by detailed balance with an ideal gas, assuming that every collision sticks with no barrier, on 15 sites a nm². It may react sooner. The adsorbate's atoms vibrate harmonically on a rigid slab, with imaginary modes and those under 50 cm⁻¹ raised to that, which understates the entropy of what is loosely bound.", "°C": [200, 300, 400], "rev-vdW-DF2_zero_point_change_on_adsorbing_eV": 0.02, "free_energy_of_adsorption_at_10_Pa_eV": {"rev-vdW-DF2": [0.76, 1.0, 1.23], "r²SCAN+rVV10": [0.56, 0.8, 1.04], "optB88-vdW": [0.69, 0.93, 1.16]}, "log10_rate_constant_per_s": {"rev-vdW-DF2": [12.1, 12.8, 13.2], "r²SCAN+rVV10": [10.0, 11.0, 11.7], "optB88-vdW": [11.4, 12.1, 12.7], "range": [2.1, 1.8, 1.5]}, "unbound_at_this_structure_or_too_weakly_bound_for_a_rate_in": ["RPBE"]}, "in_rev-vdW-DF2": {"bonded": "O to 1 Cu", "bonds_to_the_slab_Å": {"O10–Cu(s)": [2.11]}, "own_bonds_Å": {"C1–C5": 1.5, "C5–C6": 1.5, "C5–O10": 1.24}, "bader_charge_e": -0.01, "bader_charges_e": {"C1": 0.0, "C5": 0.92, "C6": -0.03, "O10": -1.13}, "work_function_eV": {"clean": 5.02, "with_it": 3.53}, "d_band_centre_of_the_bonded_atoms_when_clean_eV": -2.44, "largest_move_of_a_slab_atom_Å": 0.12, "wavenumbers_cm-1": "4i 31 40 92 102 123 125 164 392 479 529 790 842 921 1036 1060 1215 1315 1334 1402 1405 1415 1420 1622 2889 2930 2939 2992 3035 3062", "structure_Å": "C1 0.00 0.00 4.56; H2 0.96 -0.52 4.43; H3 0.15 0.93 5.14; H4 -0.69 -0.63 5.15; C5 -0.62 0.33 3.24; C6 -1.94 1.04 3.22; H7 -2.67 0.43 2.65; H8 -2.33 1.24 4.22; H9 -1.83 1.98 2.65; O10 -0.03 0.01 2.20; Cu(s) -0.35 0.18 0.12"}, "run_times": ["a search for a fragment's poses with the learned potential PET-MAD (74 atoms): 477 s on 16 vCPUs (AMD EPYC).", "relaxations with a learned potential, and not DFT (74 atoms): 28 s on one shared H100.", "rev-vdW-DF2 relaxation of a slab, 6 runs (64 to 74 atoms): 33 to 315 s each on 16 vCPUs (AMD EPYC, Intel Xeon).", "rev-vdW-DF2 single point on a slab, with a search for lower electronic states, 3 runs (64 to 74 atoms): 22 to 926 s each on 16 vCPUs (AMD EPYC, Intel Xeon).", "r²SCAN+rVV10 single point on a slab, with a search for lower electronic states, 2 runs (64 to 74 atoms): 184 to 210 s each on 16 vCPUs (AMD EPYC).", "optB88-vdW single point on a slab, with a search for lower electronic states, 2 runs (64 to 74 atoms): 73 to 143 s each on 16 vCPUs (Intel Xeon).", "RPBE single point on a slab, with a search for lower electronic states, 2 runs (64 to 74 atoms): 50 to 147 s each on 16 vCPUs (AMD EPYC, Intel Xeon).", "rev-vdW-DF2 force constants of an adsorbate by finite differences in the DFT code, 2 runs (74 atoms): 625 to 750 s each on 16 vCPUs (AMD EPYC, Intel Xeon)."]}